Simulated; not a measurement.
{"formula": "BaLa2Zn6", "space_group": "P6/mmm", "property": "optical response and colour of a metal", "method": {"name": "r²SCAN", "program": "dft", "known_error": "In our tests on 21 metals, its reflectance near 633 nm missed the measured one by 4 percentage points in the median, but by 19 to 28 in copper, TiN and AuAl₂, and in an earlier test by 38 in VN."}, "notes": ["The spectrum is that of independent particles, without local fields or spin–orbit coupling. The free electrons' damping isn't calculated, but taken as 0.1 eV. The transitions between bands are smeared by 0.1 eV, and their lifetimes, which would smooth peaks and dips, are left out.", "A reflectance is a flat surface's at normal incidence, and the colour is that of its mirror reflection in daylight. They and ε are means over polarisations. The film is free-standing and has that mean ε, and the sunlight is AM1.5G. The sphere is far smaller than the wavelength, and a value for a range is a mean over photon energy.", "r²SCAN misplaces the f levels of La, so the transitions from or to them are unreliable.", "The lowest plasmon is taken as the first energy at which ε₁ rises through zero with an ε₂ under 2, or under 5 if that zero is sharp. The strongest peak of energy loss can lie far higher. Over 8 eV ε₁ often grazes zero, so the plasmon can be many eV wide, and another zero could have counted. Its energy hasn't been tested against measurement."], "values": {"unscreened_plasma_energy_of_free_electrons_eV": 3.61, "least_unscreened_plasma_energy_over_polarisations_eV": 3.44, "polarisation_of_plasmon_and_onset": "along c", "lowest_plasmon_eV": 11.0, "interband_onset_eV": null, "reflectance_percent": {"450 nm": 44, "550 nm": 64, "633 nm": 61, "650 nm": 62}, "permittivity_at_633_nm": {"ε1": -7.7, "ε2": 15}, "interband_ε2": {"0.5 eV": 79, "0.75 eV": 44, "1 eV": 36, "1.25 eV": 31, "1.5 eV": 21, "2 eV": 14, "3 eV": 7.3, "5 eV": 7.3}, "plasmonic_quality_−ε1/ε2_at_633_nm": 0.52, "colour_CIELAB": {"L*": 83, "a*": -5, "b*": 15, "C*": 16}, "sunlight_absorbed_by_an_opaque_piece_percent": 36, "daylight_through_a_10_nm_film_percent": 35, "width_of_hyperbolic_range_eV": 0.0, "absorption_of_a_small_sphere_in_water_um2_per_um3": {"400 to 700 nm": 29, "700 to 1350 nm": 5.2}, "mean_interband_ε2_from_800_to_2500_nm": 39}, "structure": {"cell": {"a": 8.069, "c": 3.857}, "sites": [["Ba", "1a", 0, 0, 0], ["La", "2c", "1/3", "2/3", 0], ["Zn", "6k", 0.3407, 0, 0.5]], "relaxed_in": "r²SCAN", "starting_structure": "a calculated one from the Alexandria database"}, "ground_state": {"method": "r²SCAN", "program": "dft", "energy_above_hull_meV_per_atom": 62, "magnetic_order": "none"}, "notes_on_the_results": {"notes": ["The free electrons' plasma energy is 3.61 eV (3.4 across c and 3.9 along c). The plasmon is given for light polarised along c, where the crystal conducts best. With the transitions between bands, the lowest plasmon lies at 11.00 eV, where that polarisation's ε₁ rises through zero and ε₂, with the free electrons' part, is 0.71.", "Up to 8 eV, the mean ε₂ of the transitions between bands has local peaks of 9.3 at 4.2 eV and 2.9 at 7.2 eV. For light polarised along c, the ε₂ of the transitions between bands is already over 1 at 0.3 eV, the lowest energy that is looked at, so no onset is given. A clear window, in which it stays under 1 just above the plasmon, is looked for only where the plasmon lies under 5 eV.", "The absorption of a small sphere of it in water has no strong, clear peak between 0.5 and 5 eV, but rises to 70 μm² per μm³ by 5 eV. The sphere's plasmon needs ε₁ near −3.5 and a small ε₂.", "From 3.22 eV to 4.23 eV, ε₁ is negative for one polarisation and positive for another. But to count as hyperbolic it has to be larger in size than ε₂ in both, and no such range is 0.05 eV wide. Within that stretch it comes nearest at 3.56 eV, where ε is 2.1 + 7.6i across c and −1.6 + 5.6i along c."]}, "run_times": {"this_property": ["r²SCAN single point with independent-particle optics (9 atoms, 396 k-points, 145 bands, k·p interpolation between the k-points): 68 s on 4 vCPUs (AMD EPYC)."]}}